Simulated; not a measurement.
{"formula": "PdSe2Cl2", "space_group": "C2/m", "property": "band gap", "method": {"name": "HSE06, without phonons or spin–orbit coupling, but for the values that name the coupling", "program": "dft", "known_error": "We have no test on such crystals, and in our tests on nine compounds of Pd, Pt or Ir without moments, none an oxide, fluoride or chloride, HSE06 missed the measured gap by 0.3 eV on average, either way."}, "notes": ["HSE06's band edges were sought on its k-mesh, at points where the ground state's bands lie at or near their edges, and where its own levels pointed to a narrower gap. So a place that symmetry doesn't fix is usually taken from those bands, and is only rough.", "Coordinates of k are in the reciprocal axes of the conventional cell."], "structure": {"cell": {"a": 13.167, "b": 3.75, "c": 4.615, "beta": 98.31}, "sites": [["Pd", "2a", 0, 0, 0], ["Se", "4i", 0.436, 0, 0.2942], ["Cl", "4i", 0.1658, 0, 0.2512]], "relaxed_in": "r²SCAN+rVV10", "starting_structure": "a calculated one from the Alexandria database"}, "values": {"band_gap_eV": 0.57, "gap_type": "indirect", "valence_top_at": "zone-boundary point k = (0, 0, 0.5)", "conduction_bottom_at": "near k = (0.17, 0.43, 0)", "least_direct_gap_eV": 0.65, "least_direct_gap_at": "zone-boundary point k = (0, 0, 0.5)", "band_gap_with_spin_orbit_eV": 0.53}, "ground_state": {"method": "r²SCAN+rVV10", "program": "dft", "energy_above_hull_meV_per_atom": 0, "band_gap_eV": 0.31, "magnetic_order": "none"}, "notes_on_the_results": {"notes": ["The gap with spin–orbit coupling is HSE06's, less the 0.04 eV that the coupling takes from the gap in r²SCAN on this structure."]}, "run_times": {"this_property": ["HSE06 single point with band energies (5 atoms, 144 k-points, bands at 7 k-points): 11 s on 16 vCPUs (AMD EPYC).", "HSE06 single point (5 atoms, 144 k-points): 20 s on 16 vCPUs (Intel Xeon).", "r²SCAN single point, 2 runs (5 atoms): 5 s (100 k-points) and 8 s (360 k-points) on 4 vCPUs (AMD EPYC).", "r²SCAN single point with band energies, 3 runs (5 atoms, 216 k-points): from 6 s (bands at 20 k-points) to 13 s (bands at 326 k-points) on 4 vCPUs (AMD EPYC), summing to 26 s.", "r²SCAN+SOC single point with band energies (5 atoms, 144 k-points, with a search for the band edges over many further k-points): 5 s on 16 vCPUs (AMD EPYC).", "Together these used 12 vCPU-minutes.", "Of these, the runs added for a study of the band edges with spin–orbit coupling (methods run: r²SCAN, r²SCAN+SOC) used 3.9 vCPU-minutes.", "A calculation may also rest on runs that weren't added for it."]}}